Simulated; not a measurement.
{"formula": "In3GaO6", "space_group": "Cmc2_1", "property": "electric field gradients and quadrupole couplings", "method": {"name": "r²SCAN", "program": "dft", "known_error": "In our tests on 74 crystals, 83 quadrupole couplings of various elements lay typically 10% from the measured ones, and within 25% four times in five, though small ones can be far off."}, "notes": ["The gradients are for atoms at rest. Vzz is the tensor's principal value of largest size. A coupling is the size of eQVzz/h, for the isotope's tabulated quadrupole moment Q (Stone, IAEA, INDC(NDS)-0833, 2021). A site's number counts its element's sites in the structure's order.", "Spin–orbit coupling is left out, which can move the gradients at and beside In. In our tests it moved some heavy elements' by next to nothing, and Bi's in Bi₂Se₃ by over half.", "The remaining notes are on the crystal's structure and ground state.", "The gap of an oxide of Zn, Cd, In or tetravalent Sn in r²SCAN is often half the real one."], "caution": "Some of these results are doubtful; see the notes after them.", "values": {"sites": {"In1": {"Vzz_1e21_V_per_m2": 9.84, "asymmetry": 0.09, "isotope": "115In", "quadrupole_coupling_size_MHz": 184, "highest_NQR_line_MHz": 30.6}, "In2": {"Vzz_1e21_V_per_m2": 11.5, "asymmetry": 0.39, "isotope": "115In", "quadrupole_coupling_size_MHz": 215, "highest_NQR_line_MHz": 35.4}, "Ga": {"Vzz_1e21_V_per_m2": -6.5, "asymmetry": 0.33, "Vzz_axis": "towards a neighbouring O", "isotope": "69Ga", "quadrupole_coupling_size_MHz": 26.9, "highest_NQR_line_MHz": 13.7}, "O1": {"Vzz_1e21_V_per_m2": 5.57, "asymmetry": 0.27, "isotope": "17O", "quadrupole_coupling_size_MHz": 3.44, "highest_NQR_line_MHz": 1.02}, "O2": {"Vzz_1e21_V_per_m2": 3.08, "asymmetry": 0.47, "isotope": "17O", "quadrupole_coupling_size_MHz": 1.91, "highest_NQR_line_MHz": 0.55}, "O3": {"Vzz_1e21_V_per_m2": -2.8, "asymmetry": 0.54, "isotope": "17O", "quadrupole_coupling_size_MHz": 1.73, "highest_NQR_line_MHz": 0.494}, "O4": {"Vzz_1e21_V_per_m2": -2.72, "asymmetry": 0.99, "isotope": "17O", "quadrupole_coupling_size_MHz": 1.68, "highest_NQR_line_MHz": 0.446}}}, "structure": {"cell": {"a": 8.538, "b": 10.866, "c": 5.226}, "sites": [["In", "4a", 0, 0.1008, 0], ["In", "8b", 0.1937, 0.3929, 0.0565], ["Ga", "4a", 0, 0.3061, 0.5945], ["O", "4a", 0, 0.2938, 0.2469], ["O", "4a", 0, 0.4512, 0.7831], ["O", "8b", 0.1588, 0.2278, 0.7785], ["O", "8b", 0.1634, 0.0256, 0.2713]], "relaxed_in": "r²SCAN", "starting_structure": "a calculated one from the Alexandria database"}, "ground_state": {"method": "r²SCAN", "program": "dft", "energy_above_hull_meV_per_atom": 83, "magnetic_order": "none"}, "notes_on_the_results": {"notes": ["By Löwdin's projections, Ga's p orbital along the axis of Vzz holds 0.45 electrons, and the two across it 0.41 each on average. These counts move charge from anions to cations, so they compare only between sites with like neighbours, and to about 0.03 electron. In our tests an imbalance of under 0.2 electron followed the gradient poorly.", "Where the asymmetry is near 1, Vzz's sign and axis say little.", "The remaining notes are on the crystal's structure and ground state.", "Another structure of this formula, one from Alexandria in space group R-3, lies 64 meV per atom below the crystal."]}, "run_times": {"this_property": ["r²SCAN single point with electric field gradients (20 atoms, 180 k-points): 57 s on 4 vCPUs (Intel Xeon).", "r²SCAN single point (20 atoms, 180 k-points): 61 s on 4 vCPUs (Intel Xeon).", "Together these used 7.9 vCPU-minutes."]}}